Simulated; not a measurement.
{"material": "amorphous Al₀.₇Ta₀.₃O₁.₈ on 4H-SiC", "family": "amorphous insulators on GaN and silicon carbide", "design": {"channel": "4H-SiC", "host": "Al", "guest": "Ta", "share": 0.3, "nitrogen": 0}, "what": "one periodic stack of amorphous Al₀.₇Ta₀.₃O₁.₈ and 4H-SiC(0001), with two interfaces", "formula": "Al28Ta12C120H24O84Si120", "method": "Quenched from the melt with the learned potential PET-MAD, and partly relaxed in r²SCAN with the channel's inner planes held. The barriers use this stack's line-up, HSE06 edges for the channel, and dielectric-dependent PBE0 edges for the vibrating glass. The channel is two mirrored halves, whose backs are capped with hydrogen and face each other across a gap.", "check_against_measurements": {"summary": "Barriers for holes were compared with 18 photoemission values from three groups, mostly of simple oxides on GaN. A change of insulator within one group's values was 0.63 eV off, against 1.03 eV for predicting no change, but among the metal oxides alone it was hardly better than predicting no change. Barriers for electrons failed the same check (1.6 eV off, no better than no change), and oxynitrides, the interface's own dipole and the other properties are unchecked.", "properties": {"barrier for holes": {"bar": "missed, with an error in a change of 0.63 eV, where 0.5 was allowed and predicting no change gives 1.03", "least_change_taken_as_resolved": "0.65 eV"}}, "failed": {"barrier for electrons": "an error in a change of 1.63 eV, against a bar of 0.50 and 1.60 for predicting no change"}}, "known_limit": "Against 12 measured cases on GaN and SiC, ten of this method's conduction edges were within about 0.8 eV, as often high as low. MgO's was about 3 eV too low, and that of an oxide of Al and Ti 1.5 eV too high. So a change in the barrier for electrons between insulators was no better than predicting none.", "caveats": ["By our own rule, a cell is partly crystallised if its cations' strongest Bragg peak is over half a perfect crystal's. Glassy ones have 0.15 to 0.4 of it, and some lie between.", "The hybrid's gaps of these glasses can miss those of real films by about 2 eV either way. Silica's is 9.9 eV against a measured 8.9 (Afanas'ev and Stesmans, 2000), and MgO's barriers on GaN are 2.3 eV for holes and 0.1 for electrons, against a measured 1.2 and 2.8 (Supardan and colleagues, 2019)."], "against_photoemission": "This very pair wasn't compared. In the check's Al₂O₃ on 4H-SiC, the insulator's conduction edge over the channel's valence edge is 0.82 eV below one group's measured value, and the barrier for holes is 0.71 eV above one group's measured value. This design may miss by another amount.", "quench_ps": 13.8, "partly_crystallised": false, "strongest_bragg_peak_of_the_cations": 0.201, "barriers_ev": {"electrons": 0.631, "holes": 2.875}, "r2scan_gap_at_one_k_point_ev": 2.167, "largest_force_left_ev_angstrom": 0.611, "structure_from_learned_potential": {"lattice_angstrom": [[9.228, 5.328, 0.0], [-9.228, 5.328, 0.0], [0.0, 0.0, 45.076]], "sites_fractional": [["Si", 0.9994, 0.5043, 0.6109], ["Si", 0.1686, 0.8325, 0.6083], ["Si", 0.0091, 0.0041, 0.6112], ["Si", 0.1631, 0.3363, 0.6102], ["Si", 0.3345, 0.6657, 0.6053], ["Si", 0.3312, 0.1686, 0.6065], ["Si", 0.497, 0.4983, 0.6054], ["Si", 0.6668, 0.8328, 0.6078], ["Si", 0.4984, 0.9988, 0.6074], ["Si", 0.6633, 0.3344, 0.6102], ["Si", 0.8315, 0.6641, 0.6087], ["Si", 0.8295, 0.1605, 0.6106], ["C", 0.1663, 0.666, 0.594], ["C", 0.332, 0.9994, 0.5939], ["C", 0.1654, 0.1707, 0.5941], ["C", 0.3304, 0.4979, 0.5931], ["C", 0.5017, 0.8344, 0.5929], ["C", 0.5004, 0.3337, 0.5935], ["C", 0.6662, 0.6665, 0.5939], ["C", 0.8368, 0.9983, 0.5955], ["C", 0.6651, 0.1674, 0.5956], ["C", 0.8313, 0.498, 0.595], ["C", 0.0011, 0.833, 0.5958], ["C", 0.995, 0.3335, 0.5965], ["Si", 0.1658, 0.6662, 0.5522], ["Si", 0.3328, 0.9994, 0.5521], ["Si", 0.1656, 0.1675, 0.5526], ["Si", 0.3321, 0.4988, 0.5517], ["Si", 0.5007, 0.8339, 0.5516], ["Si", 0.5006, 0.3334, 0.5519], ["Si", 0.667, 0.6671, 0.552], ["Si", 0.8347, 1.0, 0.5531], ["Si", 0.6669, 0.1674, 0.553], ["Si", 0.8329, 0.499, 0.5529], ["Si", 0.0003, 0.8336, 0.553], ["Si", 0.9986, 0.3332, 0.5535], ["C", 0.1667, 0.5, 0.5383], ["C", 0.3333, 0.8333, 0.5383], ["C", 0.1667, 1.0, 0.5383], ["C", 0.3333, 0.3333, 0.5383], ["C", 0.5, 0.6667, 0.5383], ["C", 0.5, 0.1667, 0.5383], ["C", 0.6667, 0.5, 0.5383], ["C", 0.8333, 0.8333, 0.5383], ["C", 0.6667, 1.0, 0.5383], ["C", 0.8333, 0.3333, 0.5383], ["C", 0.0, 0.6667, 0.5383], ["C", 0.0, 0.1667, 0.5383], ["Si", 0.1667, 0.5, 0.4962], ["Si", 0.3333, 0.8333, 0.4962], ["Si", 0.1667, 1.0, 0.4962], ["Si", 0.3333, 0.3333, 0.4962], ["Si", 0.5, 0.6667, 0.4962], ["Si", 0.5, 0.1667, 0.4962], ["Si", 0.6667, 0.5, 0.4962], ["Si", 0.8333, 0.8333, 0.4962], ["Si", 0.6667, 1.0, 0.4962], ["Si", 0.8333, 0.3333, 0.4962], ["Si", 0.0, 0.6667, 0.4962], ["Si", 0.0, 0.1667, 0.4962], ["C", 0.1667, 0.6667, 0.4822], ["C", 0.3333, 0.0, 0.4822], ["C", 0.1667, 0.1667, 0.4822], ["C", 0.3333, 0.5, 0.4822], ["C", 0.5, 0.8333, 0.4822], ["C", 0.5, 0.3333, 0.4822], ["C", 0.6667, 0.6667, 0.4822], ["C", 0.8333, 0.0, 0.4822], ["C", 0.6667, 0.1667, 0.4822], ["C", 0.8333, 0.5, 0.4822], ["C", 0.0, 0.8333, 0.4822], ["C", 0.0, 0.3333, 0.4822], ["Si", 0.1667, 0.6667, 0.4404], ["Si", 0.3333, 0.0, 0.4404], ["Si", 0.1667, 0.1667, 0.4404], ["Si", 0.3333, 0.5, 0.4404], ["Si", 0.5, 0.8333, 0.4404], ["Si", 0.5, 0.3333, 0.4404], ["Si", 0.6667, 0.6667, 0.4404], ["Si", 0.8333, 0.0, 0.4404], ["Si", 0.6667, 0.1667, 0.4404], ["Si", 0.8333, 0.5, 0.4404], ["Si", 0.0, 0.8333, 0.4404], ["Si", 0.0, 0.3333, 0.4404], ["C", 1.0, 0.5, 0.4265], ["C", 0.1667, 0.8333, 0.4265], ["C", 0.0, 0.0, 0.4265], ["C", 0.1667, 0.3333, 0.4265], ["C", 0.3333, 0.6667, 0.4265], ["C", 0.3333, 0.1667, 0.4265], ["C", 0.5, 0.5, 0.4265], ["C", 0.6667, 0.8333, 0.4265], ["C", 0.5, 1.0, 0.4265], ["C", 0.6667, 0.3333, 0.4265], ["C", 0.8333, 0.6667, 0.4265], ["C", 0.8333, 0.1667, 0.4265], ["Si", 1.0, 0.5, 0.3845], ["Si", 0.1667, 0.8333, 0.3845], ["Si", 0.0, 0.0, 0.3845], ["Si", 0.1667, 0.3333, 0.3845], ["Si", 0.3333, 0.6667, 0.3845], ["Si", 0.3333, 0.1667, 0.3845], ["Si", 0.5, 0.5, 0.3845], ["Si", 0.6667, 0.8333, 0.3845], ["Si", 0.5, 1.0, 0.3845], ["Si", 0.6667, 0.3333, 0.3845], ["Si", 0.8333, 0.6667, 0.3845], ["Si", 0.8333, 0.1667, 0.3845], ["C", 0.1667, 0.6667, 0.3705], ["C", 0.3333, 0.0, 0.3705], ["C", 0.1667, 0.1667, 0.3705], ["C", 0.3333, 0.5, 0.3705], ["C", 0.5, 0.8333, 0.3705], ["C", 0.5, 0.3333, 0.3705], ["C", 0.6667, 0.6667, 0.3705], ["C", 0.8333, 0.0, 0.3705], ["C", 0.6667, 0.1667, 0.3705], ["C", 0.8333, 0.5, 0.3705], ["C", 0.0, 0.8333, 0.3705], ["C", 0.0, 0.3333, 0.3705], ["H", 0.1667, 0.6667, 0.3468], ["H", 0.3333, 0.0, 0.3468], ["H", 0.1667, 0.1667, 0.3468], ["H", 0.3333, 0.5, 0.3468], ["H", 0.5, 0.8333, 0.3468], ["H", 0.5, 0.3333, 0.3468], ["H", 0.6667, 0.6667, 0.3468], ["H", 0.8333, 0.0, 0.3468], ["H", 0.6667, 0.1667, 0.3468], ["H", 0.8333, 0.5, 0.3468], ["H", 0.0, 0.8333, 0.3468], ["H", 0.0, 0.3333, 0.3468], ["Si", 0.004, 0.5102, 0.0029], ["Si", 0.172, 0.8405, 0.999], ["Si", 0.003, 0.009, 0.0015], ["Si", 0.1664, 0.3374, 0.0021], ["Si", 0.335, 0.6685, 0.9989], ["Si", 0.3345, 0.1725, 0.0015], ["Si", 0.4982, 0.5058, 0.9988], ["Si", 0.6722, 0.8509, 0.9982], ["Si", 0.4994, 0.0034, 0.9983], ["Si", 0.6689, 0.3484, 0.9981], ["Si", 0.8412, 0.6754, 0.9998], ["Si", 0.8393, 0.1835, 0.9988], ["C", 0.1728, 0.6759, 0.0144], ["C", 0.337, 0.0065, 0.0137], ["C", 0.1694, 0.1725, 0.0155], ["C", 0.3341, 0.5037, 0.0143], ["C", 0.5013, 0.8388, 0.0129], ["C", 0.5011, 0.3406, 0.0136], ["C", 0.6692, 0.6761, 0.0112], ["C", 0.8372, 0.0127, 0.0136], ["C", 0.667, 0.1746, 0.0112], ["C", 0.8341, 0.5067, 0.0149], ["C", 0.0055, 0.8418, 0.0138], ["C", 0.0021, 0.3404, 0.0151], ["Si", 0.1683, 0.6688, 0.0559], ["Si", 0.3341, 0.0007, 0.0557], ["Si", 0.1673, 0.1675, 0.0566], ["Si", 0.3337, 0.5007, 0.056], ["Si", 0.5001, 0.8342, 0.0552], ["Si", 0.5005, 0.3348, 0.0556], ["Si", 0.6669, 0.6686, 0.0547], ["Si", 0.8336, 0.0023, 0.0556], ["Si", 0.6666, 0.168, 0.0548], ["Si", 0.8327, 0.5008, 0.0561], ["Si", 0.0011, 0.8344, 0.0557], ["Si", 0.9998, 0.3336, 0.0564], ["C", 0.1667, 0.5, 0.0697], ["C", 0.3333, 0.8333, 0.0697], ["C", 0.1667, 1.0, 0.0697], ["C", 0.3333, 0.3333, 0.0697], ["C", 0.5, 0.6667, 0.0697], ["C", 0.5, 0.1667, 0.0697], ["C", 0.6667, 0.5, 0.0697], ["C", 0.8333, 0.8333, 0.0697], ["C", 0.6667, 1.0, 0.0697], ["C", 0.8333, 0.3333, 0.0697], ["C", 0.0, 0.6667, 0.0697], ["C", 0.0, 0.1667, 0.0697], ["Si", 0.1667, 0.5, 0.1117], ["Si", 0.3333, 0.8333, 0.1117], ["Si", 0.1667, 1.0, 0.1117], ["Si", 0.3333, 0.3333, 0.1117], ["Si", 0.5, 0.6667, 0.1117], ["Si", 0.5, 0.1667, 0.1117], ["Si", 0.6667, 0.5, 0.1117], ["Si", 0.8333, 0.8333, 0.1117], ["Si", 0.6667, 1.0, 0.1117], ["Si", 0.8333, 0.3333, 0.1117], ["Si", 0.0, 0.6667, 0.1117], ["Si", 0.0, 0.1667, 0.1117], ["C", 0.1667, 0.6667, 0.1257], ["C", 0.3333, 0.0, 0.1257], ["C", 0.1667, 0.1667, 0.1257], ["C", 0.3333, 0.5, 0.1257], ["C", 0.5, 0.8333, 0.1257], ["C", 0.5, 0.3333, 0.1257], ["C", 0.6667, 0.6667, 0.1257], ["C", 0.8333, 0.0, 0.1257], ["C", 0.6667, 0.1667, 0.1257], ["C", 0.8333, 0.5, 0.1257], ["C", 0.0, 0.8333, 0.1257], ["C", 0.0, 0.3333, 0.1257], ["Si", 0.1667, 0.6667, 0.1676], ["Si", 0.3333, 0.0, 0.1676], ["Si", 0.1667, 0.1667, 0.1676], ["Si", 0.3333, 0.5, 0.1676], ["Si", 0.5, 0.8333, 0.1676], ["Si", 0.5, 0.3333, 0.1676], ["Si", 0.6667, 0.6667, 0.1676], ["Si", 0.8333, 0.0, 0.1676], ["Si", 0.6667, 0.1667, 0.1676], ["Si", 0.8333, 0.5, 0.1676], ["Si", 0.0, 0.8333, 0.1676], ["Si", 0.0, 0.3333, 0.1676], ["C", 1.0, 0.5, 0.1814], ["C", 0.1667, 0.8333, 0.1814], ["C", 0.0, 0.0, 0.1814], ["C", 0.1667, 0.3333, 0.1814], ["C", 0.3333, 0.6667, 0.1814], ["C", 0.3333, 0.1667, 0.1814], ["C", 0.5, 0.5, 0.1814], ["C", 0.6667, 0.8333, 0.1814], ["C", 0.5, 1.0, 0.1814], ["C", 0.6667, 0.3333, 0.1814], ["C", 0.8333, 0.6667, 0.1814], ["C", 0.8333, 0.1667, 0.1814], ["Si", 1.0, 0.5, 0.2234], ["Si", 0.1667, 0.8333, 0.2234], ["Si", 0.0, 0.0, 0.2234], ["Si", 0.1667, 0.3333, 0.2234], ["Si", 0.3333, 0.6667, 0.2234], ["Si", 0.3333, 0.1667, 0.2234], ["Si", 0.5, 0.5, 0.2234], ["Si", 0.6667, 0.8333, 0.2234], ["Si", 0.5, 1.0, 0.2234], ["Si", 0.6667, 0.3333, 0.2234], ["Si", 0.8333, 0.6667, 0.2234], ["Si", 0.8333, 0.1667, 0.2234], ["C", 0.1667, 0.6667, 0.2374], ["C", 0.3333, 0.0, 0.2374], ["C", 0.1667, 0.1667, 0.2374], ["C", 0.3333, 0.5, 0.2374], ["C", 0.5, 0.8333, 0.2374], ["C", 0.5, 0.3333, 0.2374], ["C", 0.6667, 0.6667, 0.2374], ["C", 0.8333, 0.0, 0.2374], ["C", 0.6667, 0.1667, 0.2374], ["C", 0.8333, 0.5, 0.2374], ["C", 0.0, 0.8333, 0.2374], ["C", 0.0, 0.3333, 0.2374], ["H", 0.1667, 0.6667, 0.2612], ["H", 0.3333, 0.0, 0.2612], ["H", 0.1667, 0.1667, 0.2612], ["H", 0.3333, 0.5, 0.2612], ["H", 0.5, 0.8333, 0.2612], ["H", 0.5, 0.3333, 0.2612], ["H", 0.6667, 0.6667, 0.2612], ["H", 0.8333, 0.0, 0.2612], ["H", 0.6667, 0.1667, 0.2612], ["H", 0.8333, 0.5, 0.2612], ["H", 0.0, 0.8333, 0.2612], ["H", 0.0, 0.3333, 0.2612], ["O", 0.8075, 0.1287, 0.6458], ["O", 0.4558, 0.3909, 0.7567], ["O", 0.0505, 0.7538, 0.7529], ["Al", 0.8639, 0.9682, 0.7781], ["O", 0.4964, 0.7717, 0.8533], ["O", 0.3399, 0.6515, 0.9634], ["Ta", 0.4934, 0.6378, 0.6697], ["Al", 0.8886, 0.6591, 0.9283], ["O", 0.7372, 0.9416, 0.7053], ["Al", 0.6768, 0.9877, 0.6686], ["Ta", 0.2104, 0.1043, 0.6775], ["O", 0.8631, 0.6827, 0.9647], ["Al", 0.413, 0.4193, 0.8883], ["Al", 0.0676, 0.6037, 0.7668], ["O", 0.0079, 0.514, 0.9679], ["O", 0.1576, 0.3835, 0.8155], ["O", 0.8138, 0.8664, 0.8716], ["Al", 0.5965, 0.1618, 0.8352], ["Ta", 0.6719, 0.4744, 0.8396], ["Al", 0.6408, 0.7124, 0.8912], ["O", 0.3328, 0.1716, 0.6418], ["O", 0.6132, 0.8785, 0.905], ["O", 0.0548, 0.5749, 0.8064], ["Al", 0.5013, 0.1779, 0.8926], ["O", 0.639, 0.105, 0.6916], ["Al", 0.7099, 0.1468, 0.781], ["O", 0.4908, 0.9928, 0.961], ["O", 0.8484, 0.6513, 0.8457], ["O", 0.6494, 0.825, 0.6448], ["O", 0.0638, 0.8358, 0.812], ["O", 0.335, 0.81, 0.8104], ["Ta", 0.1148, 0.6376, 0.8952], ["O", 0.3245, 0.5346, 0.694], ["Al", 0.5771, 0.2254, 0.6809], ["O", 0.2836, 0.3075, 0.8621], ["O", 0.0453, 0.0174, 0.6466], ["O", 0.5042, 0.0378, 0.8662], ["O", 0.5614, 0.1903, 0.7937], ["O", 0.0158, 0.0323, 0.9655], ["O", 0.1203, 0.94, 0.7022], ["O", 0.1467, 0.5011, 0.9197], ["O", 0.4904, 0.9814, 0.644], ["O", 0.4547, 0.5908, 0.9061], ["O", 0.6667, 0.378, 0.9625], ["O", 0.0449, 0.7783, 0.9081], ["Ta", 0.1559, 0.2203, 0.8311], ["Ta", 0.4097, 0.2199, 0.7754], ["Al", 0.9701, 0.3994, 0.9392], ["O", 0.4664, 0.9078, 0.7383], ["O", 0.5302, 0.6909, 0.7365], ["O", 0.483, 0.496, 0.962], ["Ta", 0.9787, 0.3774, 0.828], ["O", 0.7102, 0.3885, 0.7005], ["Al", 0.0639, 0.68, 0.6724], ["O", 0.6563, 0.6429, 0.6901], ["O", 0.8474, 0.2166, 0.9612], ["O", 0.0779, 0.0493, 0.9078], ["O", 0.4881, 0.8132, 0.6849], ["O", 0.3195, 0.1682, 0.9643], ["O", 0.2595, 0.0647, 0.7569], ["O", 0.8835, 0.2685, 0.7954], ["Al", 0.8409, 0.3504, 0.7197], ["Al", 0.332, 0.9219, 0.9375], ["O", 0.1633, 0.3545, 0.6457], ["O", 0.2716, 0.3437, 0.9187], ["Al", 0.1594, 0.7526, 0.8251], ["O", 0.0785, 0.0139, 0.8563], ["O", 0.7168, 0.6258, 0.9165], ["O", 0.1906, 0.8501, 0.963], ["O", 0.0079, 0.5344, 0.6468], ["Al", 0.0951, 0.9308, 0.7404], ["O", 0.3201, 0.0401, 0.9085], ["Ta", 0.5125, 0.8199, 0.8133], ["O", 0.623, 0.4961, 0.8024], ["Ta", 0.7029, 0.0418, 0.9325], ["O", 0.4905, 0.5067, 0.642], ["O", 0.7189, 0.9909, 0.7661], ["O", 0.7234, 0.2028, 0.7434], ["Ta", 0.9185, 0.8494, 0.832], ["O", 0.1587, 0.3263, 0.9653], ["O", 0.1865, 0.8266, 0.6458], ["Al", 0.7499, 0.538, 0.675], ["O", 0.9792, 0.2063, 0.8541], ["O", 0.0041, 0.0587, 0.8052], ["O", 0.1694, 0.2313, 0.6966], ["O", 0.5765, 0.5471, 0.8644], ["O", 0.9179, 0.646, 0.6966], ["Al", 0.9433, 0.0574, 0.8819], ["O", 0.6902, 0.9032, 0.9631], ["Al", 0.3218, 0.5227, 0.9362], ["Ta", 0.3678, 0.719, 0.7248], ["O", 0.9205, 0.5127, 0.9152], ["O", 0.5344, 0.2733, 0.8549], ["O", 0.2281, 0.7326, 0.6934], ["O", 0.1786, 0.8069, 0.8632], ["O", 0.9944, 0.373, 0.7018], ["O", 0.3466, 0.6732, 0.6418], ["O", 0.3138, 0.2223, 0.8086], ["O", 0.9024, 0.4856, 0.7488], ["Al", 0.7218, 0.7825, 0.7223], ["O", 0.7779, 0.3463, 0.8387], ["O", 0.0737, 0.5259, 0.8616], ["O", 0.624, 0.1474, 0.9155], ["O", 0.9236, 0.922, 0.746], ["O", 0.5077, 0.3394, 0.9084], ["O", 0.64, 0.0343, 0.8166], ["Al", 0.137, 0.3696, 0.684], ["O", 0.6521, 0.3426, 0.6472], ["O", 0.3214, 0.7922, 0.9085], ["O", 0.8254, 0.6535, 0.6444], ["O", 0.7349, 0.6491, 0.7468], ["O", 0.4978, 0.6643, 0.7928], ["O", 0.7712, 0.8272, 0.8062], ["Al", 0.4728, 0.8725, 0.882], ["Al", 0.8816, 0.6296, 0.7354], ["Al", 0.5664, 0.5763, 0.7684], ["O", 0.8774, 0.1221, 0.9112], ["Al", 0.6545, 0.0269, 0.7269], ["O", 0.4009, 0.1622, 0.6932], ["Ta", 0.1727, 0.1707, 0.9412], ["Al", 0.5961, 0.4585, 0.9383], ["O", 0.2257, 0.619, 0.7528], ["Al", 0.3487, 0.8236, 0.6621], ["Al", 0.1512, 0.9444, 0.8869]]}, "structure_after_r2scan": {"lattice_angstrom": [[9.228, 5.328, 0.0], [-9.228, 5.328, 0.0], [0.0, 0.0, 45.076]], "sites_fractional": [["Si", 0.9976, 0.5033, 0.6113], ["Si", 0.1698, 0.8307, 0.6085], ["Si", 0.0083, 0.998, 0.6102], ["Si", 0.1638, 0.3325, 0.6103], ["Si", 0.3348, 0.6632, 0.6059], ["Si", 0.332, 0.1666, 0.606], ["Si", 0.4969, 0.4946, 0.6048], ["Si", 0.6671, 0.8293, 0.6075], ["Si", 0.4989, 0.9967, 0.6076], ["Si", 0.6645, 0.3268, 0.6073], ["Si", 0.8272, 0.6572, 0.609], ["Si", 0.8319, 0.1566, 0.6102], ["C", 0.1663, 0.6636, 0.5948], ["C", 0.3325, 0.9976, 0.594], ["C", 0.1652, 0.1672, 0.5941], ["C", 0.3298, 0.4953, 0.5932], ["C", 0.5015, 0.8322, 0.5934], ["C", 0.5007, 0.3301, 0.593], ["C", 0.6656, 0.6637, 0.5936], ["C", 0.8374, 0.9947, 0.5952], ["C", 0.6666, 0.1614, 0.5948], ["C", 0.8313, 0.4946, 0.5942], ["C", 0.9995, 0.827, 0.596], ["C", 0.996, 0.3324, 0.5971], ["Si", 0.1657, 0.6657, 0.5525], ["Si", 0.3328, 0.9991, 0.5521], ["Si", 0.1656, 0.1669, 0.5525], ["Si", 0.3318, 0.4986, 0.5518], ["Si", 0.5007, 0.8337, 0.5518], ["Si", 0.5003, 0.3329, 0.5515], ["Si", 0.6671, 0.6668, 0.5519], ["Si", 0.8347, 0.9992, 0.5528], ["Si", 0.667, 0.1657, 0.5525], ["Si", 0.8333, 0.4988, 0.5525], ["Si", 0.9999, 0.8322, 0.553], ["Si", 0.9987, 0.3332, 0.5536], ["C", 0.1667, 0.5, 0.5383], ["C", 0.3333, 0.8333, 0.5383], ["C", 0.1667, 1.0, 0.5383], ["C", 0.3333, 0.3333, 0.5383], ["C", 0.5, 0.6667, 0.5383], ["C", 0.5, 0.1667, 0.5383], ["C", 0.6667, 0.5, 0.5383], ["C", 0.8333, 0.8333, 0.5383], ["C", 0.6667, 1.0, 0.5383], ["C", 0.8333, 0.3333, 0.5383], ["C", 0.0, 0.6667, 0.5383], ["C", 0.0, 0.1667, 0.5383], ["Si", 0.1667, 0.5, 0.4962], ["Si", 0.3333, 0.8333, 0.4962], ["Si", 0.1667, 1.0, 0.4962], ["Si", 0.3333, 0.3333, 0.4962], ["Si", 0.5, 0.6667, 0.4962], ["Si", 0.5, 0.1667, 0.4962], ["Si", 0.6667, 0.5, 0.4962], ["Si", 0.8333, 0.8333, 0.4962], ["Si", 0.6667, 1.0, 0.4962], ["Si", 0.8333, 0.3333, 0.4962], ["Si", 0.0, 0.6667, 0.4962], ["Si", 0.0, 0.1667, 0.4962], ["C", 0.1667, 0.6667, 0.4822], ["C", 0.3333, 0.0, 0.4822], ["C", 0.1667, 0.1667, 0.4822], ["C", 0.3333, 0.5, 0.4822], ["C", 0.5, 0.8333, 0.4822], ["C", 0.5, 0.3333, 0.4822], ["C", 0.6667, 0.6667, 0.4822], ["C", 0.8333, 0.0, 0.4822], ["C", 0.6667, 0.1667, 0.4822], ["C", 0.8333, 0.5, 0.4822], ["C", 0.0, 0.8333, 0.4822], ["C", 0.0, 0.3333, 0.4822], ["Si", 0.1667, 0.6667, 0.4404], ["Si", 0.3333, 0.0, 0.4404], ["Si", 0.1667, 0.1667, 0.4404], ["Si", 0.3333, 0.5, 0.4404], ["Si", 0.5, 0.8333, 0.4404], ["Si", 0.5, 0.3333, 0.4404], ["Si", 0.6667, 0.6667, 0.4404], ["Si", 0.8333, 0.0, 0.4404], ["Si", 0.6667, 0.1667, 0.4404], ["Si", 0.8333, 0.5, 0.4404], ["Si", 0.0, 0.8333, 0.4404], ["Si", 0.0, 0.3333, 0.4404], ["C", 1.0, 0.5, 0.4265], ["C", 0.1667, 0.8333, 0.4265], ["C", 0.0, 0.0, 0.4265], ["C", 0.1667, 0.3333, 0.4265], ["C", 0.3333, 0.6667, 0.4265], ["C", 0.3333, 0.1667, 0.4265], ["C", 0.5, 0.5, 0.4265], ["C", 0.6667, 0.8333, 0.4265], ["C", 0.5, 1.0, 0.4265], ["C", 0.6667, 0.3333, 0.4265], ["C", 0.8333, 0.6667, 0.4265], ["C", 0.8333, 0.1667, 0.4265], ["Si", 1.0, 0.5, 0.3845], ["Si", 0.1667, 0.8333, 0.3845], ["Si", 0.0, 0.0, 0.3845], ["Si", 0.1667, 0.3333, 0.3845], ["Si", 0.3333, 0.6667, 0.3845], ["Si", 0.3333, 0.1667, 0.3845], ["Si", 0.5, 0.5, 0.3845], ["Si", 0.6667, 0.8333, 0.3845], ["Si", 0.5, 1.0, 0.3845], ["Si", 0.6667, 0.3333, 0.3845], ["Si", 0.8333, 0.6667, 0.3845], ["Si", 0.8333, 0.1667, 0.3845], ["C", 0.1667, 0.6667, 0.3705], ["C", 0.3333, 0.0, 0.3705], ["C", 0.1667, 0.1667, 0.3705], ["C", 0.3333, 0.5, 0.3705], ["C", 0.5, 0.8333, 0.3705], ["C", 0.5, 0.3333, 0.3705], ["C", 0.6667, 0.6667, 0.3705], ["C", 0.8333, 0.0, 0.3705], ["C", 0.6667, 0.1667, 0.3705], ["C", 0.8333, 0.5, 0.3705], ["C", 0.0, 0.8333, 0.3705], ["C", 0.0, 0.3333, 0.3705], ["H", 0.1667, 0.6667, 0.3468], ["H", 0.3333, 0.0, 0.3468], ["H", 0.1667, 0.1667, 0.3468], ["H", 0.3333, 0.5, 0.3468], ["H", 0.5, 0.8333, 0.3468], ["H", 0.5, 0.3333, 0.3468], ["H", 0.6667, 0.6667, 0.3468], ["H", 0.8333, 0.0, 0.3468], ["H", 0.6667, 0.1667, 0.3468], ["H", 0.8333, 0.5, 0.3468], ["H", 0.0, 0.8333, 0.3468], ["H", 0.0, 0.3333, 0.3468], ["Si", 0.0016, 0.5052, 0.0022], ["Si", 0.1695, 0.8343, 0.9991], ["Si", 0.9998, 0.0035, 0.0019], ["Si", 0.166, 0.3328, 0.0016], ["Si", 0.3328, 0.6615, 0.9984], ["Si", 0.3324, 0.1662, 0.0013], ["Si", 0.496, 0.4988, 0.9988], ["Si", 0.6694, 0.8425, 0.9989], ["Si", 0.4975, 0.9965, 0.9981], ["Si", 0.6673, 0.3417, 0.9981], ["Si", 0.8389, 0.6703, 0.9995], ["Si", 0.8372, 0.1763, 0.9988], ["C", 0.1706, 0.6699, 0.0139], ["C", 0.3355, 0.0012, 0.0134], ["C", 0.1676, 0.1679, 0.0152], ["C", 0.3331, 0.4987, 0.0142], ["C", 0.4988, 0.8324, 0.0129], ["C", 0.4994, 0.3347, 0.0133], ["C", 0.667, 0.6698, 0.0111], ["C", 0.8345, 0.0069, 0.0139], ["C", 0.6656, 0.1691, 0.0108], ["C", 0.8327, 0.5021, 0.0146], ["C", 0.0032, 0.8371, 0.0136], ["C", 0.0009, 0.3358, 0.0144], ["Si", 0.168, 0.6678, 0.0557], ["Si", 0.3339, 0.9998, 0.0556], ["Si", 0.1671, 0.167, 0.0566], ["Si", 0.3334, 0.4999, 0.0559], ["Si", 0.4993, 0.8328, 0.0552], ["Si", 0.5, 0.3337, 0.0556], ["Si", 0.6663, 0.6671, 0.0548], ["Si", 0.8332, 0.0016, 0.0558], ["Si", 0.6663, 0.167, 0.0548], ["Si", 0.8326, 0.5002, 0.0559], ["Si", 0.0009, 0.8337, 0.0557], ["Si", 0.9998, 0.3331, 0.0562], ["C", 0.1667, 0.5, 0.0697], ["C", 0.3333, 0.8333, 0.0697], ["C", 0.1667, 1.0, 0.0697], ["C", 0.3333, 0.3333, 0.0697], ["C", 0.5, 0.6667, 0.0697], ["C", 0.5, 0.1667, 0.0697], ["C", 0.6667, 0.5, 0.0697], ["C", 0.8333, 0.8333, 0.0697], ["C", 0.6667, 1.0, 0.0697], ["C", 0.8333, 0.3333, 0.0697], ["C", 0.0, 0.6667, 0.0697], ["C", 0.0, 0.1667, 0.0697], ["Si", 0.1667, 0.5, 0.1117], ["Si", 0.3333, 0.8333, 0.1117], ["Si", 0.1667, 1.0, 0.1117], ["Si", 0.3333, 0.3333, 0.1117], ["Si", 0.5, 0.6667, 0.1117], ["Si", 0.5, 0.1667, 0.1117], ["Si", 0.6667, 0.5, 0.1117], ["Si", 0.8333, 0.8333, 0.1117], ["Si", 0.6667, 1.0, 0.1117], ["Si", 0.8333, 0.3333, 0.1117], ["Si", 0.0, 0.6667, 0.1117], ["Si", 0.0, 0.1667, 0.1117], ["C", 0.1667, 0.6667, 0.1257], ["C", 0.3333, 0.0, 0.1257], ["C", 0.1667, 0.1667, 0.1257], ["C", 0.3333, 0.5, 0.1257], ["C", 0.5, 0.8333, 0.1257], ["C", 0.5, 0.3333, 0.1257], ["C", 0.6667, 0.6667, 0.1257], ["C", 0.8333, 0.0, 0.1257], ["C", 0.6667, 0.1667, 0.1257], ["C", 0.8333, 0.5, 0.1257], ["C", 0.0, 0.8333, 0.1257], ["C", 0.0, 0.3333, 0.1257], ["Si", 0.1667, 0.6667, 0.1676], ["Si", 0.3333, 0.0, 0.1676], ["Si", 0.1667, 0.1667, 0.1676], ["Si", 0.3333, 0.5, 0.1676], ["Si", 0.5, 0.8333, 0.1676], ["Si", 0.5, 0.3333, 0.1676], ["Si", 0.6667, 0.6667, 0.1676], ["Si", 0.8333, 0.0, 0.1676], ["Si", 0.6667, 0.1667, 0.1676], ["Si", 0.8333, 0.5, 0.1676], ["Si", 0.0, 0.8333, 0.1676], ["Si", 0.0, 0.3333, 0.1676], ["C", 1.0, 0.5, 0.1814], ["C", 0.1667, 0.8333, 0.1814], ["C", 0.0, 0.0, 0.1814], ["C", 0.1667, 0.3333, 0.1814], ["C", 0.3333, 0.6667, 0.1814], ["C", 0.3333, 0.1667, 0.1814], ["C", 0.5, 0.5, 0.1814], ["C", 0.6667, 0.8333, 0.1814], ["C", 0.5, 1.0, 0.1814], ["C", 0.6667, 0.3333, 0.1814], ["C", 0.8333, 0.6667, 0.1814], ["C", 0.8333, 0.1667, 0.1814], ["Si", 1.0, 0.5, 0.2234], ["Si", 0.1667, 0.8333, 0.2234], ["Si", 0.0, 0.0, 0.2234], ["Si", 0.1667, 0.3333, 0.2234], ["Si", 0.3333, 0.6667, 0.2234], ["Si", 0.3333, 0.1667, 0.2234], ["Si", 0.5, 0.5, 0.2234], ["Si", 0.6667, 0.8333, 0.2234], ["Si", 0.5, 1.0, 0.2234], ["Si", 0.6667, 0.3333, 0.2234], ["Si", 0.8333, 0.6667, 0.2234], ["Si", 0.8333, 0.1667, 0.2234], ["C", 0.1667, 0.6667, 0.2374], ["C", 0.3333, 0.0, 0.2374], ["C", 0.1667, 0.1667, 0.2374], ["C", 0.3333, 0.5, 0.2374], ["C", 0.5, 0.8333, 0.2374], ["C", 0.5, 0.3333, 0.2374], ["C", 0.6667, 0.6667, 0.2374], ["C", 0.8333, 0.0, 0.2374], ["C", 0.6667, 0.1667, 0.2374], ["C", 0.8333, 0.5, 0.2374], ["C", 0.0, 0.8333, 0.2374], ["C", 0.0, 0.3333, 0.2374], ["H", 0.1667, 0.6667, 0.2612], ["H", 0.3333, 0.0, 0.2612], ["H", 0.1667, 0.1667, 0.2612], ["H", 0.3333, 0.5, 0.2612], ["H", 0.5, 0.8333, 0.2612], ["H", 0.5, 0.3333, 0.2612], ["H", 0.6667, 0.6667, 0.2612], ["H", 0.8333, 0.0, 0.2612], ["H", 0.6667, 0.1667, 0.2612], ["H", 0.8333, 0.5, 0.2612], ["H", 0.0, 0.8333, 0.2612], ["H", 0.0, 0.3333, 0.2612], ["O", 0.8168, 0.1226, 0.6456], ["O", 0.4418, 0.3425, 0.7588], ["O", 0.0317, 0.703, 0.7511], ["Al", 0.8584, 0.9182, 0.7778], ["O", 0.4867, 0.7287, 0.856], ["O", 0.3342, 0.6382, 0.9627], ["Ta", 0.4938, 0.6215, 0.6697], ["Al", 0.8775, 0.6281, 0.9293], ["O", 0.747, 0.9123, 0.706], ["Al", 0.7162, 0.9762, 0.67], ["Ta", 0.2121, 0.0677, 0.6748], ["O", 0.8602, 0.6765, 0.9643], ["Al", 0.4012, 0.3873, 0.888], ["Al", 0.053, 0.5564, 0.765], ["O", 0.002, 0.5055, 0.9668], ["O", 0.1435, 0.3321, 0.8143], ["O", 0.8037, 0.8268, 0.8716], ["Al", 0.5837, 0.1172, 0.8351], ["Ta", 0.6614, 0.4342, 0.8407], ["Al", 0.6297, 0.6782, 0.8908], ["O", 0.3338, 0.1719, 0.6416], ["O", 0.6066, 0.8503, 0.9059], ["O", 0.0291, 0.5129, 0.804], ["Al", 0.4955, 0.147, 0.8927], ["O", 0.6567, 0.0771, 0.692], ["Al", 0.6931, 0.0914, 0.7809], ["O", 0.4879, 0.9782, 0.9608], ["O", 0.8399, 0.6045, 0.8483], ["O", 0.6558, 0.8191, 0.6448], ["O", 0.0493, 0.7728, 0.8134], ["O", 0.3041, 0.7375, 0.8137], ["Ta", 0.1054, 0.6111, 0.8952], ["O", 0.3218, 0.511, 0.6946], ["Al", 0.578, 0.1758, 0.6756], ["O", 0.2782, 0.2702, 0.8612], ["O", 0.0443, 0.0031, 0.6459], ["O", 0.4967, 0.9992, 0.8665], ["O", 0.5476, 0.1422, 0.7941], ["O", 0.0073, 0.0258, 0.9657], ["O", 0.1047, 0.8842, 0.6979], ["O", 0.1363, 0.4743, 0.9193], ["O", 0.4934, 0.9887, 0.6448], ["O", 0.4452, 0.5593, 0.9062], ["O", 0.6646, 0.3661, 0.9622], ["O", 0.0358, 0.747, 0.909], ["Ta", 0.1487, 0.1749, 0.8309], ["Ta", 0.3944, 0.1661, 0.7744], ["Al", 0.9631, 0.3808, 0.9401], ["O", 0.4658, 0.8763, 0.7401], ["O", 0.5245, 0.6594, 0.7394], ["O", 0.4747, 0.4789, 0.9617], ["Ta", 0.9631, 0.3279, 0.827], ["O", 0.7167, 0.3423, 0.6961], ["Al", 0.0742, 0.7028, 0.6759], ["O", 0.645, 0.6319, 0.6909], ["O", 0.8468, 0.2026, 0.9603], ["O", 0.0769, 0.0208, 0.9079], ["O", 0.4888, 0.7933, 0.6867], ["O", 0.3152, 0.1575, 0.9639], ["O", 0.2449, 0.0172, 0.7537], ["O", 0.866, 0.211, 0.7964], ["Al", 0.8307, 0.2941, 0.718], ["Al", 0.3272, 0.8939, 0.9382], ["O", 0.1634, 0.3432, 0.6459], ["O", 0.2582, 0.3177, 0.9171], ["Al", 0.1282, 0.6754, 0.8294], ["O", 0.0705, 0.9735, 0.8566], ["O", 0.7068, 0.5938, 0.9163], ["O", 0.1862, 0.8395, 0.963], ["O", 0.9918, 0.5372, 0.648], ["Al", 0.0819, 0.8785, 0.7373], ["O", 0.3181, 0.009, 0.9085], ["Ta", 0.4868, 0.7637, 0.8154], ["O", 0.6201, 0.456, 0.8031], ["Ta", 0.7012, 0.0186, 0.9322], ["O", 0.4895, 0.4952, 0.6411], ["O", 0.7197, 0.9483, 0.7656], ["O", 0.7123, 0.1577, 0.7442], ["Ta", 0.9136, 0.8037, 0.8321], ["O", 0.1643, 0.3226, 0.9644], ["O", 0.1951, 0.832, 0.6464], ["Al", 0.7915, 0.4837, 0.6671], ["O", 0.9707, 0.1634, 0.8541], ["O", 0.9946, 0.0074, 0.8057], ["O", 0.1857, 0.2006, 0.6952], ["O", 0.564, 0.5105, 0.8639], ["O", 0.9093, 0.608, 0.6961], ["Al", 0.9362, 0.0173, 0.8819], ["O", 0.6872, 0.8871, 0.9635], ["Al", 0.3127, 0.4959, 0.9378], ["Ta", 0.3638, 0.6879, 0.7252], ["O", 0.9094, 0.4825, 0.9142], ["O", 0.5251, 0.2334, 0.8551], ["O", 0.2336, 0.7217, 0.6941], ["O", 0.171, 0.7787, 0.8645], ["O", 0.989, 0.315, 0.7025], ["O", 0.3489, 0.6722, 0.6422], ["O", 0.297, 0.163, 0.8082], ["O", 0.8914, 0.4356, 0.7462], ["Al", 0.7155, 0.745, 0.7235], ["O", 0.7679, 0.296, 0.8395], ["O", 0.0739, 0.5147, 0.858], ["O", 0.6264, 0.1263, 0.9142], ["O", 0.9135, 0.8724, 0.7448], ["O", 0.496, 0.3081, 0.9084], ["O", 0.6137, 0.9766, 0.8157], ["Al", 0.1435, 0.3385, 0.6847], ["O", 0.6618, 0.319, 0.6445], ["O", 0.3115, 0.7608, 0.9093], ["O", 0.8088, 0.6294, 0.6443], ["O", 0.718, 0.5975, 0.7462], ["O", 0.4867, 0.6137, 0.7957], ["O", 0.7715, 0.7712, 0.8043], ["Al", 0.4638, 0.8365, 0.8832], ["Al", 0.8598, 0.5738, 0.7337], ["Al", 0.5553, 0.5327, 0.7688], ["O", 0.873, 0.0846, 0.9111], ["Al", 0.652, 0.9852, 0.727], ["O", 0.3979, 0.0985, 0.6891], ["Ta", 0.1648, 0.1499, 0.941], ["Al", 0.5818, 0.432, 0.938], ["O", 0.217, 0.5831, 0.752], ["Al", 0.3602, 0.8217, 0.6638], ["Al", 0.1472, 0.9132, 0.8878]]}, "definitions": "The barrier for holes is the channel's valence edge less the insulator's, and that for electrons is the insulator's conduction edge less the channel's. By our own rule, the glass's valence edge passes over one filled level for every 20 anions, which in oxides usually puts it 0.2 to 0.7 eV under the highest, and with nitrogen can put it further. Its conduction edge passes over up to as many empty levels that are spread over fewer than ten atoms.", "run_times": ["r²SCAN and HSE06 on the channel's crystal (8 atoms): 8 s on 16 vCPUs (Intel Xeon).", "melt, quench and vibrations of the glass with PET-MAD, 6 runs (112 atoms): 2,034 to 2,178 s each on 4 vCPUs (AMD EPYC).", "r²SCAN relaxation of the glass in the DFT code, 6 runs (112 atoms): 104 to 454 s each on 16 vCPUs (AMD EPYC, Intel Xeon).", "levels of the glass in the DFT code, once with HSE06 and twice with dielectric-dependent PBE0, 6 runs (112 atoms): 170 to 621 s each on 16 vCPUs (AMD EPYC, Intel Xeon).", "melt and quench of the insulator on the channel with PET-MAD, 10 runs (292 atoms): 1,014 to 2,897 s each on 16 vCPUs (AMD EPYC, Intel Xeon).", "r²SCAN relaxation of the stack in the DFT code, 10 runs (388 atoms): 188 to 402 s each on 16 vCPUs (AMD EPYC, Intel Xeon)."]}